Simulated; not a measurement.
{"formula": "Cs2GeVF6", "space_group": "Fm-3m", "property": "refractive index and optical absorption", "method": {"name": "r²SCAN+U by independent particles, moved to HSE06's gap, without excitons, local fields, phonons or spin–orbit coupling", "program": "dft", "known_error": "We have no test on magnets, and in our tests on 54 other crystals with direct gaps over 1.2 eV, it missed the refractive index measured below the gap by 3% on average."}, "notes": ["In a magnet one shift for all transitions is crude, and those within an ion's own shell, which colour many such crystals, are missing.", "The onsets share the error of HSE06's gap. In our tests on 44 magnetic insulators of 3d metals, HSE06 missed the measured gap, mostly an edge of absorption, by 0.7 eV on average, and was usually too wide.", "Coordinates of k are in the reciprocal axes of the conventional cell.", "The remaining notes are on the crystal's structure and ground state.", "In our tests on five chlorides and bromides, the gap in r²SCAN with a U was up to 1.5 eV too narrow. We have tested no fluoride, whose gap may be several eV too narrow.", "r²SCAN+U can choose the wrong magnetic order, or give one to a crystal that really has none."], "caution": "The crystal's structure or ground state is in some doubt; see the notes after the results.", "values": {"refractive_index_at_long_wavelengths": 1.69, "electronic_permittivity": 2.85, "refractive_index_at_589_nm": 1.72, "abbe_number": 33, "onset_of_direct_absorption_at_1_per_μm_eV": 3.49, "onset_above_band_gap_eV": 0.09, "onset_of_direct_absorption_at_10_per_μm_eV": 6.33, "direct_absorption_at_589_nm_per_μm": 0, "efficiency_of_an_ideal_solar_cell_0.5_μm_thick_by_direct_absorption_percent": 1.2}, "structure": {"cell": {"a": 8.778}, "sites": [["Cs", "8c", 0.25, 0.25, 0.25], ["Ge", "4a", 0, 0, 0], ["V", "4b", 0.5, 0.5, 0.5], ["F", "24e", 0.2585, 0, 0]], "relaxed_in": "r²SCAN+U (U = 1 eV on V)", "starting_structure": "a calculated one from the Alexandria database"}, "ground_state": {"method": "r²SCAN+U", "program": "dft", "energy_above_hull_meV_per_atom": 190, "magnetic_order": "ferromagnetic", "kind_of_order_is_decided_in_this_method": false}, "notes_on_the_results": {"notes": ["Every transition is moved up by 0.94 eV, which makes the least direct gap 3.47 eV, as in HSE06. The band gap in HSE06 is 3.40 eV, and without phonons nothing is absorbed between the two.", "The transition across r²SCAN+U's least direct gap, at a point near k = (0.45, 0, 0), is weak: its Kane energy 2|p|²/m is 0.12 eV, as a mean over polarisations. That is summed over the 3 transitions within about 0.03 eV of the lowest. The first transition at that point whose mean Kane energy is 1 eV or more lies 2.99 eV higher.", "Up to 10 eV, the mean ε₂, smoothed by 0.1 eV, has peaks of 0.36 at 3.9 eV, 5.4 at 6.7 eV and 1.8 at 8.8 eV.", "The remaining notes are on the crystal's structure and ground state.", "The magnetic order is undecided, since the lowest states are too close to rank with confidence.", "The gap depends on the order: in r²SCAN+U and on the same k-points, another state, with opposed spins and no net moment, has a gap that is 0.12 eV wider."]}, "run_times": {"this_property": ["HSE06 single point with band energies (10 atoms, 4×4×4 k-mesh, bands at 1 k-point, spin-polarised): 13 s on 16 vCPUs (Intel Xeon).", "r²SCAN+U single point with independent-particle optics (10 atoms, 6×6×6 k-mesh, 85 bands, k·p interpolation between the k-points, spin-polarised): 31 s on 4 vCPUs (Intel Xeon).", "r²SCAN+U single point with independent-particle optics (10 atoms, 6×6×6 k-mesh, 1 k-point for the optics, 23 empty bands, spin-polarised): 19 s on 4 vCPUs (Intel Xeon).", "Together these used 6.8 vCPU-minutes."]}}